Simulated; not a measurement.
{"formula": "Li4OsH6", "space_group": "R-3c", "property": "Bader charges", "method": {"name": "r²SCAN, with Bader's analysis of the density", "program": "our DFT code", "known_error": "In our tests on over 100 crystals, our DFT code's and VASP's mean charges of an element differed by 0.01 e in the median, and by about 0.3 e at most, in perchlorates, where our DFT code's match a calculation with all the electrons."}, "notes": ["A Bader charge is not an oxidation state: in a salt it's usually smaller, and in an alloy it also counts how the atoms share the space.", "Our own script averages the atoms' charges, and gives any maximum of the density on a bond between two like atoms of a non-metal or metalloid to those atoms.", "The values leave out spin–orbit coupling.", "The remaining notes are on the crystal's structure and ground state.", "The gap in r²SCAN is typically 20 to 30% too narrow, by our tests.", "With spin–orbit coupling a gap in r²SCAN is usually too narrow, so it needn't be nearer the real one than the gap without."], "values": {"mean_charges_e": {"Li": 0.88, "Os": -0.25, "H": -0.55}, "mean_basin_volumes_Å3": {"Li": 3.7, "Os": 21.1, "H": 10.3}}, "structure": {"cell": {"a": 8.201, "c": 10.082}, "sites": [["Li", "6a", 0, 0, 0.25], ["Li", "18e", 0.4022, 0, 0.25], ["Os", "6b", 0, 0, 0], ["H", "36f", 0.0461, 0.1892, 0.4015]], "relaxed_in": "r²SCAN", "starting_structure": "a calculated one from the Materials Project"}, "ground_state": {"method": "r²SCAN", "program": "our DFT code", "energy_above_hull_meV_per_atom": 0, "magnetic_order": "none"}, "run_times": {"this_property": ["Our DFT code, r²SCAN single point with Bader charges (22 atoms, 256 k-points): 16 s on 4 vCPUs (AMD EPYC)."]}}